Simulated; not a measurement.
{"step": "hfac* → CHC(CF3)O* + CF3CO*", "abbreviations": {"hfac": "hexafluoroacetylacetonate, C5HO2F6"}, "face": "Rh(100)", "about": "Part of a network of reactions for the thermal atomic layer deposition of Rh on itself. The slab was cut from the crystal at rev-vdW-DF2's lattice (a = 3.811 Å), and is 7.6 Å thick, with its lowest 60% of atoms held. In rev-vdW-DF2 its surface energy is 14% above that of the lowest face that was tried, (111). In rev-vdW-DF2's tests of this slab with Cl, CO and an adatom, a finer k-mesh than the energies' moved an energy of adsorption by up to 0.01 eV (0.6%), a wider cell (where the site was the same) by 0.007 eV (0.4%), and more held layers by 0.02 eV (1.1%), where the percentages are of those energies' mean size.", "method": "Plane-wave PAW DFT in our DFT code. rev-vdW-DF2 made the structures and vibrations, from starts that learned potentials proposed, and r²SCAN+rVV10, optB88-vdW and RPBE are single points on those structures. optB88-vdW is close kin to rev-vdW-DF2, so their agreement shows little, and RPBE has no dispersion, so it binds large fragments too weakly. A star marks what is adsorbed. Each fragment is alone in its cell on a clean face, where a film that grows is crowded and rough. Energies are electronic, with no zero-point energy unless they say so. The slab is Rh125, with its lowest 75 atoms held, in a cell of 1.82 nm² by 25 Å, with a dipole correction. Its k-mesh is 2×2 shifted for structures and 3×3 shifted for energies, which are extrapolated from a Gaussian smearing of 0.2 eV. Each energy had a search for lower electronic states. rev-vdW-DF2's also tested for a magnet, and the other methods have spin only where it found one. Wavenumbers are with the slab held still, so by the reduced mass the stretch of a bond to one of its atoms is too low, by up to about half where that atom is much the lighter. Reactants and products are each at their lowest found, and apart, from runs that aren't among those timed here. Atoms count as bonded within 1.22 times the sum of their covalent radii plus 0.1 Å, and hollows of different stacking aren't told apart.", "search": "The learned potential PET-MAD began 18 scans and 40 guesses with the bonds half made, and refined the lowest, which it also tried at 24 other places. Another learned potential climbed from 32 copies of the lowest tops. DFT tried 3 of the lowest paths, and a lower one may exist. Moves between sites and conformers are taken to be faster than the step. One calculator jumped between all these structures, which is the likely cause of any warning on its trajectory's energy.", "known_errors": ["Against 15 barriers of small molecules on Ru, Rh, Ir and NiAl, derived from measurements (three are those of functionals that match molecular beams, one of them RPBE), the mean absolute error was 0.41 eV (46% of the mean size) in rev-vdW-DF2, 0.50 (55%) in r²SCAN+rVV10, 0.35 (39%) in optB88-vdW and 0.16 (18%) in RPBE. On average rev-vdW-DF2 put the 7 from the gas 0.56 eV (77%) too low, the 5 splittings on the surface 0.29 eV (31%) too low and the 3 recombinations 0.28 eV (22%) too high. In rev-vdW-DF2, 29 differences between them of over 0.2 eV (0.87 on average) were 58% off, and 86% had the right sign. So rev-vdW-DF2 missed our pass mark (0.2 eV and 25%, with differences under 50% off and 85% right in sign). RPBE met it. Trends between faces are barely tested. No measured case had a halogen, a precursor or a large ligand, or was on Mo or a silicide.", "A random 162 steps were searched again on PET-MAD alone, about three times as hard and from another seed. In rev-vdW-DF2 its top was over 0.1 eV lower (about 14% of a typical barrier) in 24, and that much higher in 11. Only 10 of the lower ones were converged saddles that lead to the products, and those were at most 0.5 eV lower.", "As a test of the program alone, VASP made r²SCAN+rVV10 single points on the same structures for 1099 steps of smaller fragments without spin. Its barriers differed from our DFT code's by a mean 0.004 eV (0.6% of their mean size), and by at most 0.03."], "outcome": "The top is a saddle that was converged on DFT's forces, with a negative curvature along its mode. DFT relaxations from its two sides gave the structures before and after it. Those could stop at 0.05 eV/Å, so either may be a shelf and no true minimum.", "top_above_the_reactants_eV": {"rev-vdW-DF2": 0.6, "r²SCAN+rVV10": 0.58, "optB88-vdW": 0.64, "RPBE": 0.63, "range": "0.06 eV, 10% of their mean size (0.06 eV without RPBE)"}, "reaction_energy_eV": {"rev-vdW-DF2": -0.51, "r²SCAN+rVV10": -0.62, "optB88-vdW": -0.46, "RPBE": -0.5, "range": "0.16 eV, 31% of their mean size (0.16 eV without RPBE)", "signs": "agree"}, "rates": {"about": "By transition-state theory, at kT/h over the highest in free energy of the top and the two sides, with no tunnelling, diffusion or count of equivalent paths. Where two fragments meet, a constant is per site, and is to be multiplied by both coverages. The adsorbate's atoms vibrate harmonically on a rigid slab, with imaginary modes and those under 50 cm⁻¹ raised to that, which understates the entropy of what is loosely bound.", "°C": [200, 300, 400], "forward": {"rev-vdW-DF2_zero_point_change_to_the_top_eV": -0.06, "rev-vdW-DF2_prefactor_over_the_top_at_300_°C_per_s": "9.6e+12", "log10_rate_constant_per_s": {"rev-vdW-DF2": [7.1, 8.2, 8.9], "r²SCAN+rVV10": [7.3, 8.4, 9.1], "optB88-vdW": [6.7, 7.9, 8.7], "RPBE": [6.8, 8.0, 8.7], "range": [0.6, 0.5, 0.4], "range_without_RPBE": [0.6, 0.5, 0.4]}}, "backward": {"rev-vdW-DF2_zero_point_change_to_the_top_eV": 0.01, "rev-vdW-DF2_prefactor_over_the_top_at_300_°C_per_s": "5.6e+12", "log10_rate_constant_per_s": {"rev-vdW-DF2": [0.8, 2.9, 4.4], "r²SCAN+rVV10": [-0.2, 2.1, 3.7], "optB88-vdW": [1.0, 3.0, 4.5], "RPBE": [0.6, 2.7, 4.2], "range": [1.2, 0.9, 0.8], "range_without_RPBE": [1.2, 0.9, 0.8]}}}, "in_rev-vdW-DF2": {"apart": {"hfac*": "O to 1 Rh (×2); C to 1 Rh (×2); C to 2 Rh", "CHC(CF3)O*": "C to 2 Rh; C to 1 Rh; O to 2 Rh", "CF3CO*": "O to 2 Rh; C to 2 Rh"}, "along_the_path": {"before": {"eV_against_the_top_on_the_structures_mesh": -0.46, "parting_C2–C3_Å": 1.5, "bonded": "O to 1 Rh; C to 1 Rh (×3); O to 2 Rh"}, "top": {"eV_against_the_top_on_the_structures_mesh": 0.0, "parting_C2–C3_Å": 1.9, "bonded": "O to 1 Rh; C to 1 Rh (×2); C to 2 Rh; O to 2 Rh"}, "after": {"eV_against_the_top_on_the_structures_mesh": -1.14, "parting_C2–C3_Å": 2.95, "bonded": "O to 2 Rh (×2); C to 2 Rh (×2); C to 1 Rh"}}, "at_the_top": {"bonds_to_the_slab_Å": {"O1–Rh(s)": [2.1], "C2–Rh(s)": [1.98], "C3–Rh(s)": [2.11, 2.14], "C5–Rh(s)": [2.38], "O6–Rh(s)": [2.12, 2.18]}, "own_bonds_Å": {"O1–C2": 1.27, "C2–C3": 1.9, "C3–C5": 1.43, "C5–O6": 1.34, "C5–C7": 1.54, "C7–F8": 1.35, "C7–F9": 1.35, "C7–F10": 1.35, "C2–C11": 1.54, "C11–F12": 1.35, "C11–F13": 1.35, "C11–F14": 1.35}, "bader_charge_e": -1.06, "bader_charges_e": {"O1": -1.03, "C2": 0.73, "C3": -0.24, "C5": 0.58, "O6": -1.0, "C7": 1.77, "F8": -0.63, "F9": -0.61, "F10": -0.64, "C11": 1.78, "F12": -0.64, "F13": -0.62, "F14": -0.61}, "work_function_eV": {"clean": 5.37, "with_it": 5.6}, "d_band_centre_of_the_bonded_atoms_when_clean_eV": -1.69, "largest_move_of_a_slab_atom_Å": 0.18, "wavenumbers_cm-1": "299i 41 44 47 60 64 70 128 145 161 182 233 279 295 326 350 400 440 453 467 488 498 551 560 578 623 667 703 771 825 884 1024 1065 1084 1108 1123 1161 1166 1242 1293 1337 2990", "structure_Å": "O1 0.00 0.00 2.03; C2 -0.01 -1.27 1.95; C3 1.74 -1.97 1.69; H4 2.16 -1.12 2.25; C5 2.31 -3.24 1.99; O6 1.79 -4.43 1.65; C7 3.29 -3.36 3.17; F8 4.01 -2.23 3.34; F9 2.58 -3.57 4.31; F10 4.15 -4.39 3.03; C11 -0.65 -1.98 3.16; F12 -0.53 -3.32 3.10; F13 -1.96 -1.67 3.22; F14 -0.07 -1.57 4.31; Rh(s) 0.35 0.71 0.08; Rh(s) 0.26 -2.03 0.14; Rh(s) 3.11 -2.05 0.09; Rh(s) 0.32 -4.73 0.06; Rh(s) 3.13 -4.78 0.05"}}, "notes": ["Whatever has over nine atoms other than H is in a wider cell than the rest. Each energy is taken against its own cell's clean slab."], "run_times": ["a search for a fragment's poses with the learned potential PET-MAD (139 atoms): 1,335 s on 16 vCPUs (AMD EPYC).", "a search for a step's saddles with the learned potential PET-MAD (139 atoms): 2,028 s on 16 vCPUs (Intel Xeon).", "rev-vdW-DF2 search for a saddle and its ends in our DFT code, with the learned potential PET-MAD choosing the steps, 2 runs (139 atoms): 4,454 to 4,978 s each on 16 vCPUs (Intel Xeon).", "rev-vdW-DF2 relaxation of a slab in our DFT code (125 atoms): 209 s on 16 vCPUs (Intel Xeon).", "a run of our DFT code that needed more memory, 2 runs (125 to 139 atoms): 282 to 912 s each on 16 vCPUs (AMD EPYC, Intel Xeon).", "rev-vdW-DF2 single point on a slab in our DFT code, with a search for lower electronic states, 2 runs (125 to 139 atoms): 1,073 to 1,801 s each on 32 vCPUs (Intel Xeon).", "r²SCAN+rVV10 single point on a slab in our DFT code, with a search for lower electronic states, 2 runs (125 to 139 atoms): 517 to 561 s each on 16 vCPUs (AMD EPYC, Intel Xeon).", "optB88-vdW single point on a slab in our DFT code, with a search for lower electronic states, 2 runs (125 to 139 atoms): 151 to 309 s each on 16 vCPUs (AMD EPYC, Intel Xeon).", "RPBE single point on a slab in our DFT code, with a search for lower electronic states, 2 runs (125 to 139 atoms): 228 to 285 s each on 16 vCPUs (Intel Xeon).", "rev-vdW-DF2 single point on a slab in our DFT code, with a search for lower electronic states (125 atoms): 210 s on 16 vCPUs (Intel Xeon).", "searches for saddles and their ends with a learned potential, and not DFT (139 atoms): 23 s on one shared H100.", "rev-vdW-DF2 force constants of an adsorbate by finite differences in our DFT code, 3 runs (139 atoms): 1,127 to 1,736 s each on 16 vCPUs (AMD EPYC)."]}